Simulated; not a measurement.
{"formula": "Ti2AlN", "space_group": "P6_3/mmc", "property": "relaxed structure and ground state", "method": {"name": "B3LYP", "program": "dft", "in_general": "The crystal is relaxed with density functional theory in a plane-wave PAW code, using B3LYP, a hybrid functional that was fitted to molecules, with a fifth of exact exchange, with spin. DFT starts from a learned potential's guess (PET-MAD or PET-OMat) where that lies near the starting structure, and from the starting structure too where the guess goes far. A few collinear magnetic orders are tried wherever a moment survives, and the relaxation keeps the starting symmetry unless such an order lowers it. All this is at 0 K, for perfectly ordered crystals, without zero-point energy, spin–orbit coupling, a Hubbard U or long-range dispersion forces. Here r²SCAN relaxes each crystal first and searches its magnetic orders. B3LYP then relaxes it again on a coarser k-mesh, and its energy is corrected to the usual mesh by the change that r²SCAN shows between the two. In HSE06, where we tested it, that leaves an error of about 2 meV per atom in an insulator, and up to 20 in a metal. Where both functionals give a crystal no moments and a gap of over 0.15 eV, and r²SCAN shows that the coarser mesh displaces its structure, that is corrected in the same way."}, "notes": ["B3LYP began from r²SCAN's result, and ran on a coarser k-mesh. Its energy is corrected to the usual mesh by the change that r²SCAN shows between the two, which in a metal leaves it uncertain by 5 to 20 meV per atom."], "values": {"volume_Å3_per_atom": 13.19, "density_g_per_cm3": 4.3, "band_gap_eV": 0.0, "magnetic_order": "none"}, "structure": {"cell": {"a": 2.994, "c": 13.598}, "sites": [["Ti", "4f", "1/3", "2/3", 0.5861], ["Al", "2c", "1/3", "2/3", 0.25], ["N", "2a", 0, 0, 0]], "relaxed_in": "B3LYP", "starting_structure": "a calculated one from the Materials Project", "before_relaxation": {"space_group": "P6_3/mmc", "cell": {"a": 2.98, "c": 13.624}, "sites": [["Ti", "4f", "1/3", "2/3", 0.5858], ["Al", "2c", "1/3", "2/3", 0.25], ["N", "2a", 0, 0, 0]]}}, "notes_on_the_results": {"notes": ["Relaxed Ti₂AlN: space group P6_3/mmc, 8 atoms in the primitive cell, 13.19 Å³ per atom, 4.30 g/cm³", "Neighbours: Ti has 3 N at 2.09 Å, 3 Al at 2.82 Å and 9 Ti (3 at 2.91 and 6 at 2.99 Å). Al has 6 Ti at 2.82 Å and 6 Al at 2.99 Å [anticuboctahedron]. N has 6 Ti at 2.09 Å [NTi₆ octahedron].", "Formation energy: −1.224 eV per atom, from hcp Ti (space group P6_3/mmc), fcc Al (space group Fm-3m) and N₂ molecules.", "Magnetism: no moments. No lower state with moments came from a search in r²SCAN, or from a start with high spins in B3LYP.", "r²SCAN had relaxed the crystal to 13.06 Å³ per atom.", "Band gap (B3LYP): none, so it is a metal."]}, "run_times": {"this_calculation": ["r²SCAN single point, 7 runs (8 atoms): from 5 s (162 k-points) to 17 s (1,156 k-points) on 4 vCPUs (Intel Xeon), summing to 81 s.", "r²SCAN relaxation (8 atoms, 441 k-points, 6 steps): 20 s on 4 vCPUs (Intel Xeon).", "r²SCAN relaxation (8 atoms, 1,156 k-points, 4 steps): 8 s on 16 vCPUs (Intel Xeon).", "B3LYP single point, 4 runs (8 atoms, 162 k-points): from 43 s to 81 s (spin-polarised) on 16 vCPUs, summing to 4.1 min.", "PBEsol+U single point, 2 runs (8 atoms, 50 k-points, spin-polarised): 6 to 7 s each on 4 vCPUs (Intel Xeon).", "PBEsol+U search for the lowest filling of the orbitals (8 atoms, 50 k-points, spin-polarised, light settings): 24 s on 4 vCPUs (Intel Xeon).", "B3LYP relaxation (8 atoms, 162 k-points, 4 steps): 84 s on 16 vCPUs (AMD EPYC).", "Together these used 1.7 vCPU-hours."]}}